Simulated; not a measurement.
{"formula": "YCo2", "space_group": "Fd-3m", "property": "surface energy and work function", "of": {"face": "(1 0 0)", "termination": "half a plane of Y, with 2 Co at 0.90 Å beneath it as cut"}, "method": {"name": "r²SCAN on a slab", "program": "dft", "known_error": "In our r²SCAN tests on four faces of Fe and Ni, work functions were 0.25 to 1.0 eV too low, and Fe's mean surface energy matched measurement; other magnets' are untested."}, "notes": ["The slab was started in the crystal's magnetic order, and no other was tried at the face.", "The surface stress is rough: in our test on one face of a metal, it went from 0.8 to 1.9 N/m with the mesh and the thickness.", "The moments are sizes, for each element's outermost atoms, however deep those lie. Each is within a sphere whose radius is about 0.4 of its atom's shortest bond, so a change in that bond at the face changes the value by that alone.", "The cut leaves half of one plane on each side, and a face that ends in a whole plane can have very different values.", "The cut breaks 38.9 Y–Co (2.97 Å), 15.5 Co–Co (2.54 Å) and 7.8 Y–Y (3.11 Å) bonds per nm², for the two new faces together.", "The slab is bare and stoichiometric. A learned potential (PET-OMat) chose its cut and starting positions, from which r²SCAN relaxed it. A reconstruction may have been missed, and no other thickness was tried.", "The remaining notes are on the crystal's structure and ground state.", "r²SCAN puts the magnetic metals Cr, Fe and Co too low in energy beside many of their compounds, so one that has been made can seem unstable, most of all where that element is among its competing phases.", "r²SCAN can give a metal moments that are too large, or that the real one lacks, and can choose the wrong order."], "structure": {"origin_choice": 2, "cell": {"a": 7.174}, "sites": [["Y", "8a", 0.125, 0.125, 0.125], ["Co", "16d", 0.5, 0.5, 0.5]], "relaxed_in": "r²SCAN", "starting_structure": "a measured one from the Crystallography Open Database", "slab": {"atoms": 36, "thickness_A": 10.8, "surface_cell": {"a": 7.17, "b": 7.17, "gamma": 90.0}}}, "values": {"surface_energy_J_per_m2": 1.55, "work_function_eV": 3.09, "tensile_surface_stress_averaged_over_directions_N_per_m": 1.5, "outer_atoms_move_out_from_slab_middle_A": {"Y": -0.01}, "moment_within_spheres_of_topmost_atoms_μB": {"Y": 0.3, "Co": 1.63}, "their_moment_within_spheres_in_the_crystal_μB": {"Y": 0.33, "Co": 1.47}}, "ground_state": {"method": "r²SCAN", "program": "dft", "energy_above_hull_meV_per_atom": 51, "magnetic_order": "ferromagnetic"}, "notes_on_the_results": {"notes": ["Another cut of this face gives 1.67 J/m², as the mean of its two sides.", "Another cut of this face gives 1.54 J/m²."]}, "run_times": {"this_property": ["The learned potential PET-OMat, first guess at the structure, which DFT may not use (6 atoms): 10 s on 4 vCPUs (AMD EPYC).", "The learned potential PET-OMat, screening and relaxations of candidate slabs, 3 runs (at most 96 atoms): from 30 s (1 face) to 2.9 min (7 faces) on 16 vCPUs (Intel Xeon), summing to 4.5 min.", "r²SCAN relaxation in a fixed cell, 8 runs (spin-polarised, cell with vacuum): from 30 s (18 atoms, 64 k-points, 5 steps) to 7.6 min (60 atoms, 24 k-points, 6 steps) on 16 vCPUs (AMD EPYC), summing to 24 min.", "r²SCAN single point, 12 runs (spin-polarised): from 33 s (18 atoms, 121 k-points, cell with vacuum) to 7.3 min (60 atoms, 44 k-points, cell with vacuum) on 16 vCPUs (AMD EPYC), summing to 29 min.", "r²SCAN single point, 3 runs (6 atoms, spin-polarised): from 76 s (1,936 k-points) to 2.9 min (2,288 k-points) on 4 vCPUs (AMD EPYC), summing to 5.7 min.", "Together these used 16 vCPU-hours.", "These runs were for 8 cuts of its faces together."]}}